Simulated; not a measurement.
{"formula": "ErPO4", "space_group": "I4_1/amd", "property": "the optical frequencies, with the atoms that move in each", "method": {"name": "lattice dynamics at Γ, starting from the crystal as relaxed in PBE0", "program": "our DFT code", "run_in": "PBE0", "as_run": ["Our DFT code calculated the vibrations at Γ by perturbation theory in PBE0, for the relaxed crystal."], "in_general": "The harmonic frequencies at the zone centre of the primitive cell are calculated in the ground state's own method and magnetic order, for a metal or an insulator. They leave out the longitudinal shift, anharmonicity and the rest of the zone, so they can't show that a crystal is stable. Against 15 or more crystals' measurements, r²SCAN's and HSE06's highest frequency was typically 2 or 3% off, more if soft. Our DFT code gives the force constants, or VASP the forces on displaced atoms, from which our own scripts take them. The scripts impose the crystal's symmetry and the acoustic sum rule, and find the modes.", "caveats": ["Our PAW files hold the 4f electrons of Er in the core, as those of a trivalent ion, so its 4f moments and levels are left out unless a method treats that shell by name."]}, "notes": ["Our DFT code calculated the vibrations at Γ by perturbation theory in PBE0, for the relaxed crystal."], "structure": {"origin_choice": 2, "cell": {"a": 6.852, "c": 5.963}, "sites": [["Er", "4a", 0, 0.75, 0.125], ["P", "4b", 0, 0.25, 0.375], ["O", "16h", 0, 0.0749, 0.2137]], "relaxed_in": "PBE0", "starting_structure": "a measured one from the Crystallography Open Database"}, "values": {"lowest_optical_vibration_at_Γ_in_cm⁻¹": 127, "highest_vibration_at_Γ_without_the_longitudinal_shift_in_cm⁻¹": 1080}, "notes_on_the_results": {"notes": ["Optical vibrations at Γ in cm⁻¹, each with the element that has the largest share of its kinetic energy: 127 (100% O), 134 (×2, 81% Er), 141 (95% Er), 189 (×2, 77% O), 197 (×2, 48% O), 238 (100% O), 265 (55% O), 292 (×2, 74% O), 308 (66% O), 331 (100% O), 339 (×2, 97% O), 423 (100% O), 489 (100% O), 520 (×2, 72% O), 562 (100% O), 583 (×2, 79% O), 634 (66% O), 660 (71% O), 1000 (100% O), 1007 (×2, 59% O), 1015 (100% O), 1040 (×2, 59% O), 1079 (55% O), 1080 (60% O). In a polar crystal these are the transverse frequencies.", "Each element's frequency in cm⁻¹, if one of its atoms moved in every primitive cell, all in step, with the other atoms held, as a root mean square over sites and directions: Er 152, P 748 and O 606. The root mean square of all the frequencies at Γ, with the three acoustic ones as zero, is 584 cm⁻¹."]}, "run_times": {"this_calculation": ["Our DFT code, PBE0 DFPT Γ-point phonons with their ground state (12 atoms, 4×4×4 k-mesh): 6.1 min on 16 vCPUs (Intel Xeon)."]}}